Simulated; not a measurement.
{"formula": "PuZrF7", "space_group": "P2_1", "property": "magnetic ordering temperature, exchange couplings and magnons", "method": {"name": "r²SCAN+U (U = 1 eV on Pu) fit to collinear orders' energies, with a classical Monte Carlo", "program": "The DFT code and UppASD 6.0.2", "known_error": "Our tests had too few crystals with such spins to give its error."}, "notes": ["These values belong to the calculated collinear order, which may well not be the real one, and another order would have others.", "The couplings are from the energies of collinear orders, with the relaxed crystal held. 17 runs were made, in cells of up to 36 atoms. The k-meshes have 18 to 36 points.", "The Curie–Weiss temperature is much rougher than an ordering temperature, and can have the wrong sign where couplings compete.", "With the same couplings, quantum spins S would have mean-field and Curie–Weiss temperatures (S + 1)/S times as large as these classical ones.", "With a U the couplings and magnons may still be too strong. Classical spins order too low, which can hide that in the temperature.", "The remaining notes are on the crystal's structure and ground state.", "With spin–orbit coupling a gap in r²SCAN+U is usually too narrow, so it needn't be nearer the real one than the gap without.", "r²SCAN+U can choose the wrong magnetic order, or give one to a crystal that really has none."], "caution": "Some of these results are doubtful; see the notes after them.", "values": {"curie_temperature_K": null}, "structure": {"cell": {"a": 6.252, "b": 5.853, "c": 8.501, "beta": 102.01}, "sites": [["Pu", "2a", 0.1644, 0, 0.1826], ["Zr", "2a", 0.3039, 0.0101, 0.719], ["F", "2a", 0.0662, 0.6826, 0.0218], ["F", "2a", 0.0531, 0.793, 0.7102], ["F", "2a", 0.1057, 0.2826, 0.7181], ["F", "2a", 0.2523, 1.0044, 0.4791], ["F", "2a", 0.3559, 0.0174, 0.9623], ["F", "2a", 0.451, 0.7368, 0.2789], ["F", "2a", 0.4689, 0.2596, 0.2587]], "relaxed_in": "r²SCAN+U (U = 1 eV on Pu)", "starting_structure": "a guess, made by putting other elements into another crystal's structure, and relaxing or resizing it with learned potentials"}, "ground_state": {"method": "r²SCAN+U", "program": "dft", "energy_above_hull_meV_per_atom": 48, "magnetic_order": "ferromagnetic", "kind_of_order_is_decided_in_this_method": false}, "notes_on_the_results": {"notes": ["The fit is too poor for any of the figures below to be given as a value. Such a misfit comes from couplings of more than two spins, from orbitals that are filled differently in different orders, or from longer couplings than could be fitted.", "They are fitted to E = −Σ J e·e over pairs of unit vectors, so a positive J favours parallel spins. There are 7 couplings, out to 8.5 Å, which take in those of longer bonds. Of the couplings, 6 are too small to tell from none, and taken as none. The fit misses the energies by 0.02 meV per spin, where those energies span 0.08 meV per spin. The spins are Pu 5.0 μB, by the orders' net moments. Spin–orbit coupling is left out, and the functional describes the f moments of Pu badly, so what follows may be far from the truth.", "The chief couplings in meV, each with the first atom's number of such neighbours: Pu–Pu +0.02 (2 at 6.25 Å).", "All of one atom's couplings add up to: Pu +0.04 meV.", "In the model this order is stable against every small turn, so no spiral, canting or other order lies lower.", "In a classical Monte Carlo (UppASD) it orders at 0.00 K, against 0.16 K in mean field. Its couplings of over a twentieth of the strongest join the spins only into chains. The Monte Carlo's figure then rests on what little holds the order together, and on the shape of the sample that was simulated, so it isn't given as a value. Whether and where the real crystal orders would also depend on quantum fluctuations and on the anisotropy, which is left out. The Curie–Weiss temperature is +0.16 K for these classical spins.", "Magnons, by UppASD's linear spin-wave theory without anisotropy: their band is 0.03 meV wide, and some spins twist almost freely, at least in one direction, so no stiffness is given for the long waves.", "The remaining notes are on the crystal's structure and ground state.", "The ground state's moments on plutonium are the spins alone, without the orbital moments that spin–orbit coupling brings. The real moments on plutonium, and their order, may be quite different, or they may vanish.", "The magnetic order is undecided, since the lowest states are too close to rank with confidence."]}, "run_times": {"this_property": ["r²SCAN+U single point, 16 runs (spin-polarised): from 45 s to 4.1 min (both of those: 36 atoms, 18 k-points) on 16 vCPUs, summing to 35 min.", "r²SCAN+U single point (18 atoms, 36 k-points, spin-polarised): 4.0 min on 4 vCPUs (Intel Xeon).", "UppASD, classical Heisenberg Monte Carlo temperature scan with the model's ground state and spin waves (2 spins and 2 couplings per cell, supercells of some thousands of spins): 34 s on 16 vCPUs (AMD EPYC).", "Together these used 9.9 vCPU-hours."]}}